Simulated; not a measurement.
{"formula": "ZnCo2SbO6", "space_group": "P1", "property": "band gap", "method": {"name": "HSE06, without phonons or spin–orbit coupling, but for the values that name the coupling", "program": "dft", "known_error": "In our tests on 44 magnetic insulators of 3d metals, HSE06 missed the measured gap, mostly an edge of absorption, by 0.7 eV on average, and was usually too wide."}, "notes": ["Whether the gap is direct is judged in the zone of the magnetic cell, which is twice as large as the crystal's primitive cell and folds its bands.", "Excitations within a partly filled d shell can absorb light far below this gap.", "That is with the moments along c, and is only an estimate, since a magnet's band edges may be other states in the two methods.", "The remaining notes are on the crystal's structure and ground state.", "r²SCAN+U can choose the wrong magnetic order, or give one to a crystal that really has none.", "With a U, an order of the d orbitals can distort a crystal far more than it really does."], "caution": "Some of these results are doubtful; see the notes after them.", "values": {"band_gap_eV": 3.14, "gap_type": "indirect", "least_direct_gap_eV": 3.23, "band_gap_with_spin_orbit_eV": 3.14, "sizes_of_the_largest_moments_within_atomic_spheres_μB": {"Co": 2.58}}, "structure": {"cell": {"a": 5.08, "b": 5.136, "c": 5.46, "alpha": 62.25, "beta": 89.51, "gamma": 61.36}, "sites": [["Zn", "1a", 0, 0, 0], ["Co", "1a", 0.2677, 0.4615, 0.8158], ["Co", "1a", 0.7824, 0.4331, 0.3636], ["Sb", "1a", 0.4748, 0.0449, 0.439], ["O", "1a", 0.0738, 0.5222, 0.1682], ["O", "1a", 0.2024, 0.9317, 0.6584], ["O", "1a", 0.3899, 0.941, 0.1521], ["O", "1a", 0.5814, 0.2403, 0.6328], ["O", "1a", 0.6865, 0.2511, 0.1632], ["O", "1a", 0.8598, 0.5715, 0.6217]], "relaxed_in": "r²SCAN+U (U = 2.3 eV on Co)", "starting_structure": "a calculated one from the Alexandria database"}, "ground_state": {"method": "r²SCAN+U", "program": "dft", "energy_above_hull_meV_per_atom": 97, "band_gap_eV": 0.77, "band_gap_with_spin_orbit_eV": 0.77, "magnetic_order": "antiferromagnetic"}, "notes_on_the_results": {"notes": ["In HSE06's run a moment on Co fell from 1.95 to 0.01 μB. In many like cases that we examined, a state that kept its moment lay lower in HSE06, so this gap may be a higher state's, and far off.", "The moments change markedly in HSE06: one on Co is 0.01 μB, against 1.95 μB in r²SCAN+U.", "Spin–orbit coupling doesn't change the gap in r²SCAN+U on this structure, and so is taken not to change HSE06's.", "The remaining notes are on the crystal's structure and ground state.", "The crystal's relaxation began in space group R3 with 10 atoms in the primitive cell, and didn't keep that symmetry."]}, "run_times": {"this_property": ["HSE06 single point with band energies, 2 runs (20 atoms, 32 k-points, bands at 4 k-points, spin-polarised): 1.8 to 2.1 min each on 16 vCPUs (AMD EPYC).", "PBEsol+U single point, 2 runs (20 atoms, 18 k-points, spin-polarised): 16 to 34 s each on 4 vCPUs (AMD EPYC).", "PBEsol+U search for the lowest filling of the orbitals (20 atoms, 18 k-points, spin-polarised, light settings): 6.1 min on 4 vCPUs (AMD EPYC).", "Together these used 91 vCPU-minutes."]}}